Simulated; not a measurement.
{"formula": "Y4ZnAl12", "space_group": "Im-3m", "property": "plasma frequency and Fermi velocity", "method": {"name": "r²SCAN", "program": "The DFT code and BoltzTraP2 26.3.1", "known_error": "In our tests on 28 metals, its plasma frequencies missed the measured ones by 13% in the median and were mostly too high, most of all in the magnets Fe and FeSn, at 1.7 and 2.6 times the measured."}, "notes": ["BoltzTraP2 interpolated the bands from 1059 irreducible k-points. The sums over the Fermi surface are at 300 K, without spin–orbit coupling. The plasma frequency is Drude's, unscreened. All electrons are taken to have one mean free path λ, which isn't calculated. Correlations that make electrons heavier are left out."], "structure": {"cell": {"a": 8.669}, "sites": [["Y", "8c", 0.25, 0.25, 0.25], ["Zn", "2a", 0, 0, 0], ["Al", "12d", 0.25, 0, 0.5], ["Al", "12e", 0.3041, 0, 0]], "relaxed_in": "r²SCAN", "starting_structure": "a calculated one from the Alexandria database"}, "values": {"plasma_frequency_eV": 4.13, "rms_fermi_velocity_1e5_m_per_s": 5.66, "resistivity_times_mean_free_path_1e-16_ohm_m2": 17.6}, "ground_state": {"method": "r²SCAN", "program": "dft", "energy_above_hull_meV_per_atom": 56, "magnetic_order": "none"}, "notes_on_the_results": {"notes": ["On their own k-mesh, these sums have 0.39 states per eV and atom at the Fermi level."]}, "run_times": {"this_property": ["r²SCAN single point with band energies (17 atoms, 6×6×6 k-mesh, bands at 16 k-points): 11 s on 4 vCPUs (AMD EPYC).", "r²SCAN single point with band energies, 10 runs (17 atoms, 6×6×6 k-mesh): from 5 s (bands at 35 k-points) to 35 s (bands at 1,059 k-points) on 16 vCPUs (AMD EPYC), summing to 2.5 min.", "BoltzTraP2, band interpolation and Boltzmann transport, 6 runs (17 atoms, 9 bands): from 4 s (16 irreducible k-points) to 23 s (1,059 irreducible k-points) on 4 vCPUs (Intel Xeon), summing to 58 s.", "Together these used 44 vCPU-minutes."]}}